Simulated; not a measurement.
{"formula": "Ni2TiAl", "space_group": "Fm-3m", "property": "orbital make-up of the electronic states", "method": {"name": "r²SCAN, with Löwdin's projections of the states", "program": "our DFT code", "known_error": "In our tests on 61 crystals, our DFT code and VASP agreed within 0.05 eV on a centre and 1 point on a share nine times in ten, but another choice of orbitals often changes a share by 10 to 60% of itself, and typically moves a centre by 0.1 eV, or by 0.3 for an early metal's d and 0.7 for a metal's p."}, "notes": ["Our DFT code projects the states on free atoms' orbitals, made orthogonal by Löwdin's method, and our own script averages over energy, so counts and shares are approximate.", "A shell's centre is the mean energy of the middle 80% of its filled states, over all its element's atoms, and its marks are the means around their 10% and 90% points. Its count includes its share of the bonds, so a formally empty shell has one too.", "Energies are from the Fermi level, and states are counted down to −12 eV, or −17 for Ti 3d and Al 3p. A shell may have gaps between its marks, so its centre is a mean and needn't be a level. Weight in a distant band can pull a mark far out, and the centre too.", "Densities of states are of both spins, and are converged to about 5%, except beside narrow peaks and in dips. Those at the Fermi level are averaged over about 0.1 eV, so beside a steep edge they take in its tail.", "The rest of the states lies in shells that aren't named, such as most elements' outer s, or in no orbital, as between the atoms. Most metals' empty p shells aren't projected on, so their neighbours' counts and shares take in part of that weight."], "structure": {"cell": {"a": 5.847}, "sites": [["Ni", "8c", 0.25, 0.25, 0.25], ["Ti", "4a", 0, 0, 0], ["Al", "4b", 0.5, 0.5, 0.5]], "relaxed_in": "r²SCAN", "starting_structure": "a calculated one from the Materials Project"}, "values": {"filled_shells": {"Ni 3d": {"electrons_per_atom": 8.9, "centre_eV": -2.42, "lower_mark_eV": -3.7, "upper_mark_eV": -1.1}, "Ti 3d": {"electrons_per_atom": 2.9, "centre_eV": -2.61, "lower_mark_eV": -5.0, "upper_mark_eV": -0.4}, "Al 3p": {"electrons_per_atom": 2.7, "centre_eV": -3.6, "lower_mark_eV": -6.2, "upper_mark_eV": -0.9}}, "states_at_the_fermi_level_per_eV_per_atom": 0.83, "mean_states_per_eV_per_atom_in_ranges_from_the_fermi_level": {"−1.5 to 0 eV": 0.56, "−0.3 to 0 eV": 0.74, "0 to 0.3 eV": 0.82, "0 to 1.5 eV": 0.78}, "shares_at_the_fermi_level_percent": {"Ni 3d": 47, "Ti 3d": 35, "Al 3p": 11, "the rest": 7}, "states_at_the_fermi_level_per_eV_per_atom_of_its_element": {"Ni 3d": 0.78, "Ti 3d": 1.18, "Al 3p": 0.36}}, "ground_state": {"method": "r²SCAN", "program": "our DFT code", "energy_above_hull_meV_per_atom": 0, "magnetic_order": "none"}, "notes_on_the_results": {"notes": ["Within 1.5 eV of the Fermi level the density of states, per eV and atom and averaged over about 0.1 eV, is highest (1.75) at +1.40 eV. Within 1.5 eV of the Fermi level it is lowest (0.082) at −1.15 eV."]}, "run_times": {"this_property": ["Our DFT code, r²SCAN single point with density of states (4 atoms, 11×11×11 k-mesh, 19×19×19 k-mesh for the density of states): 9 s on 4 vCPUs (Intel Xeon)."]}}